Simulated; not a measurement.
{"formula": "TaPtAl", "space_group": "F-43m", "property": "surface energy and band edges", "of": {"face": "(1 1 0)", "termination": "TaPtAl, with TaPtAl at 2.13 Å beneath it as cut"}, "method": {"name": "r²SCAN on a slab, with HSE06 for the band edges that are marked so", "program": "dft", "known_error": "In our tests on ten faces, ionisation energies were on average 0.4 eV off in HSE06 and 0.8 in r²SCAN, and up to 1.1 and 1.7 too low (MgO), and seven faces' affinities 0.3 and 0.4 eV off on average, and up to 0.9 and 1.2; the surface energy is untested."}, "notes": ["The band edges given are the crystal's own.", "The surface stress is rough: in our test on one face of a metal, it went from 0.8 to 1.9 N/m with the mesh and the thickness.", "The cut breaks 15.5 Ta–Al (3.02 Å), 7.8 Pt–Al (2.61 Å) and 7.8 Ta–Pt (2.61 Å) bonds per nm², for the two new faces together.", "The slab is bare and stoichiometric. A learned potential (PET-OMat) chose its cut and starting positions, from which r²SCAN relaxed it, with its middle held. A reconstruction may have been missed.", "The remaining notes are on the crystal's structure and ground state.", "In an intermetallic compound, boride, carbide or silicide of a transition metal, the gap in r²SCAN can be too wide as well as too narrow.", "With spin–orbit coupling a gap in r²SCAN is usually too narrow, so it needn't be nearer the real one than the gap without."], "caution": "Some of these results are doubtful; see the notes after them.", "structure": {"cell": {"a": 6.035}, "sites": [["Ta", "4a", 0, 0, 0], ["Pt", "4c", 0.25, 0.25, 0.25], ["Al", "4b", 0.5, 0.5, 0.5]], "relaxed_in": "r²SCAN", "starting_structure": "a calculated one from the Alexandria database", "slab": {"atoms": 30, "thickness_A": 21.3, "surface_cell": {"a": 4.27, "b": 6.03, "gamma": 90.0}}}, "values": {"surface_energy_J_per_m2": 2.59, "ionisation_energy_eV": 4.93, "electron_affinity_eV": 4.1, "ionisation_energy_hse06_eV": 5.04, "electron_affinity_hse06_eV": 3.84, "work_function_eV": 4.38, "gap_at_face_eV": 0.0, "tensile_surface_stress_averaged_over_directions_N_per_m": 0.6, "outer_atoms_move_out_from_slab_middle_A": {"Ta": -0.02, "Pt": -0.14, "Al": -0.08}}, "ground_state": {"method": "r²SCAN", "program": "dft", "energy_above_hull_meV_per_atom": 26, "magnetic_order": "none"}, "notes_on_the_results": {"notes": ["The face has states of its own at the Fermi level. Moments or a larger reconstruction could open a gap and lower the energy.", "HSE06 was run on a mesh that is coarse for a slab with no gap, so its band edges are less sure.", "The values leave out spin–orbit coupling, which takes the crystal's gap from 0.82 to 0.71 eV, and can move both band edges."]}, "run_times": {"this_property": ["The learned potential PET-OMat, first guess at the structure, which DFT may not use (3 atoms): 8 s on 4 vCPUs (Intel Xeon).", "The learned potential PET-OMat, screening and relaxations of candidate slabs, 4 runs (at most 128 atoms): from 28 s (1 face) to 99 s (7 faces) on 16 vCPUs (AMD EPYC), summing to 3.6 min.", "r²SCAN single point, 11 runs: from 5 s (3 atoms, 490 k-points) to 84 s (3 atoms, 3,627 k-points) on 4 vCPUs, summing to 4.9 min.", "r²SCAN single point, 12 runs: from 15 s (18 atoms, 169 k-points, cell with vacuum) to 2.6 min (36 atoms, 104 k-points, cell with vacuum) on 16 vCPUs, summing to 13 min.", "r²SCAN relaxation in a fixed cell, 6 runs (cell with vacuum): from 18 s (30 atoms, 16 k-points, 6 steps) to 34 s (30 atoms, 54 k-points, 4 steps) on 16 vCPUs, summing to 2.6 min.", "HSE06 single point with band energies (3 atoms, 7×7×7 k-mesh, bands at 3 k-points): 11 s on 16 vCPUs (AMD EPYC).", "r²SCAN single point with band energies (3 atoms, 7×7×7 k-mesh, bands at 1 k-point): 3 s on 4 vCPUs (AMD EPYC).", "HSE06 single point, 2 runs (cell with vacuum): 63 s (21 atoms, 20 k-points) and 1.9 min (30 atoms, 16 k-points) on 16 vCPUs (AMD EPYC).", "Together these used 6.2 vCPU-hours.", "These runs were for 5 cuts of its faces together."]}}